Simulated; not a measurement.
{"formula": "Cd4As2Br3", "space_group": "Pa-3", "property": "the gap and the moments in a hybrid functional", "method": {"name": "a hybrid functional, starting from the crystal as relaxed in r²SCAN+rVV10", "program": "dft", "settings": {"hybrid": "PBE0"}, "run_in": "PBE0", "as_run": ["The DFT code calculated the crystal as relaxed in r²SCAN+rVV10, with no atom moved, in PBE0, which has 25% exact exchange at every range, with the rest of exchange and correlation from PBE."], "in_general": "Bands and any moments are made self-consistent in the hybrid from the ground state's magnetic order, with atoms held and without spin–orbit coupling. The less a crystal screens, the more exact exchange it needs. In our tests against 125 nonmagnetic solids' measured gaps, HSE06 was mostly nearer where PBE0 gave under 5 eV, which averaged 0.5 too wide. PBE0 was nearer above. Beyond 6.5 eV both fell short. The DFT code gives the levels and the moments, and our own scripts find the band edges among them."}, "notes": ["The DFT code calculated the crystal as relaxed in r²SCAN+rVV10, with no atom moved, in PBE0, which has 25% exact exchange at every range, with the rest of exchange and correlation from PBE."], "values": {"band_gap_by_PBE0_in_eV": 2.52}, "structure": {"cell": {"a": 12.62}, "sites": [["Cd", "8c", 0.2186, 0.2186, 0.2186], ["Cd", "24d", 0.0139, 0.7485, 0.4742], ["As", "8c", 0.101, 0.101, 0.101], ["As", "8c", 0.4453, 0.4453, 0.4453], ["Br", "24d", 0.0679, 0.7389, 0.6888]], "relaxed_in": "r²SCAN+rVV10", "starting_structure": "a measured one from the Crystallography Open Database"}, "notes_on_the_results": {"notes": ["Band gap (PBE0): 2.52 eV, direct, at Γ. r²SCAN+rVV10's own gap is 1.45 eV, and direct."]}, "run_times": {"this_calculation": ["PBE0 single point (72 atoms, 4 k-points): 44 s on 32 vCPUs (AMD EPYC)."]}}